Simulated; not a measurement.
{"formula": "Y12Co6Bi", "space_group": "Im-3", "property": "plasma frequency and Fermi velocity", "method": {"name": "r²SCAN", "program": "The DFT code and BoltzTraP2 26.3.1", "known_error": "In our tests on 28 metals, its plasma frequencies missed the measured ones by 13% in the median and were mostly too high, most of all in the magnets Fe and FeSn, at 1.7 and 2.6 times the measured."}, "notes": ["BoltzTraP2 interpolated the bands from 518 irreducible k-points. The sums over the Fermi surface are at 300 K, without spin–orbit coupling. The plasma frequency is Drude's, unscreened. All electrons are taken to have one mean free path λ, which isn't calculated. Correlations that make electrons heavier are left out.", "These are the figures of the magnetic order that is given, and can change much with that order.", "The remaining notes are on the crystal's structure and ground state.", "r²SCAN puts the magnetic metals Cr, Fe and Co too low in energy beside many of their compounds, so one that has been made can seem unstable, most of all where that element is among its competing phases.", "r²SCAN can give a metal moments that are too large, or that the real one lacks, and can choose the wrong order."], "structure": {"cell": {"a": 9.759}, "sites": [["Y", "24g", 0, 0.195, 0.3049], ["Co", "12e", 0.1106, 0, 0.5], ["Bi", "2a", 0, 0, 0]], "relaxed_in": "r²SCAN", "starting_structure": "a calculated one from the Alexandria database"}, "values": {"plasma_frequency_eV": 1.1, "rms_fermi_velocity_1e5_m_per_s": 1.54, "resistivity_times_mean_free_path_1e-16_ohm_m2": 70.3, "spin_polarisation_of_current_percent": 90}, "ground_state": {"method": "r²SCAN", "program": "dft", "energy_above_hull_meV_per_atom": 13, "magnetic_order": "ferrimagnetic"}, "notes_on_the_results": {"notes": ["The mean plasma frequency is 1.07 eV for the majority spin and 0.24 eV for the minority spin, which add in squares. In these sums the two spins have 0.43 and 0.05 states per eV and atom, with root-mean-square velocities of 1.59 and 1.08 × 10⁵ m/s. With one relaxation time, the current's spin polarisation is 90%, in favour of the majority spin."]}, "run_times": {"this_property": ["r²SCAN single point with band energies, 10 runs (19 atoms, 6×6×6 k-mesh, spin-polarised): from 23 s (bands at 18 k-points) to 2.8 min (bands at 320 k-points) on 16 vCPUs, summing to 13 min.", "BoltzTraP2, band interpolation and Boltzmann transport, 5 runs (19 atoms): from 3 s (22 bands, 18 irreducible k-points) to 9 s (23 bands, 518 irreducible k-points) on 4 vCPUs (AMD EPYC), summing to 24 s.", "Together these used 3.4 vCPU-hours."]}}